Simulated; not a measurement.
{"formula": "TlInAl2Br8", "space_group": "R-3", "property": "orbital make-up of the electronic states", "method": {"name": "r²SCAN+rVV10, with Löwdin's projections of the states", "program": "our DFT code", "known_error": "In our tests on 61 crystals, our DFT code and VASP agreed within 0.05 eV on a centre and 1 point on a share nine times in ten, but another choice of orbitals often changes a share by 10 to 60% of itself, and typically moves a centre by 0.1 eV, or by 0.3 for an early metal's d and 0.7 for a metal's p."}, "notes": ["Our DFT code projects the states on free atoms' orbitals, made orthogonal by Löwdin's method, and our own script averages over energy, so counts and shares are approximate.", "A shell's centre is the mean energy of the middle 80% of its filled states, over all its element's atoms, and its marks are the means around their 10% and 90% points. Its count includes its share of the bonds, so a formally empty shell has one too.", "Energies are from the valence-band top, and states are counted down to −17 eV. A shell may have gaps between its marks, so its centre is a mean and needn't be a level. Weight in a distant band can pull a mark far out, and the centre too.", "The shares of the highest filled and the lowest empty state are means over any states that are degenerate with them. Those within 0.3 eV can differ, since a flatter band nearby can outweigh that state.", "The rest of the states lies in shells that aren't named, such as most elements' outer s, or in no orbital, as between the atoms.", "These states are calculated without spin–orbit coupling, which would split Br 4p, In 5p and Tl 6p.", "The remaining notes are on the crystal's structure and ground state.", "Without spin–orbit coupling, the gap in r²SCAN+rVV10 of a halide of Tl or Pb is typically about 10% too narrow.", "With spin–orbit coupling a gap in r²SCAN+rVV10 is usually too narrow, so it needn't be nearer the real one than the gap without."], "values": {"filled_shells": {"Tl 6s": {"electrons_per_atom": 2.0, "centre_eV": -3.96, "lower_mark_eV": -4.6, "upper_mark_eV": -1.5}, "Tl 6p": {"electrons_per_atom": 0.6, "centre_eV": null, "lower_mark_eV": null, "upper_mark_eV": -1.4}, "In 5s": {"electrons_per_atom": 2.0, "centre_eV": -1.99, "lower_mark_eV": -4.1, "upper_mark_eV": -0.1}, "In 5p": {"electrons_per_atom": 0.7, "centre_eV": null, "lower_mark_eV": null, "upper_mark_eV": -1.5}, "Al 3p": {"electrons_per_atom": 1.6, "centre_eV": null, "lower_mark_eV": null, "upper_mark_eV": -2.4}, "Br 4p": {"electrons_per_atom": 5.4, "centre_eV": -2.09, "lower_mark_eV": -4.1, "upper_mark_eV": -1.0}}, "shares_within_0.3_eV_of_the_valence_band_top_percent": {"Br 4p": 54, "In 5s": 42, "Al 3p": 1, "Tl 6p": 1, "the rest": 2}, "shares_within_0.3_eV_of_the_conduction_band_bottom_percent": {"Tl 6p": 47, "In 5p": 33, "Br 4p": 6, "Al 3p": 3, "the rest": 11}, "shares_of_the_highest_filled_state_percent": {"Br 4p": 59, "In 5s": 36, "Tl 6s": 2, "the rest": 2}, "shares_of_the_lowest_empty_state_percent": {"In 5p": 64, "Br 4p": 9, "the rest": 27}}, "structure": {"cell": {"a": 6.988, "c": 28.116}, "sites": [["Tl", "3a", 0, 0, 0], ["In", "3b", 0, 0, 0.5], ["Al", "6c", 0, 0, 0.2594], ["Br", "6c", 0, 0, 0.3409], ["Br", "18f", -0.0066, 0.3953, 0.4351]], "relaxed_in": "r²SCAN+rVV10", "starting_structure": "a calculated one from the Alexandria database"}, "ground_state": {"method": "r²SCAN+rVV10", "program": "our DFT code", "energy_above_hull_meV_per_atom": 15, "magnetic_order": "none"}, "notes_on_the_results": {"notes": ["Part of Tl 6p lies far down, among the s bands, which pull its lower mark down to −14.6 eV, and can pull its centre too, which comes out at −3.93 eV, so neither is given as a value.", "Part of In 5p lies far down, among the s bands, which pull its lower mark down to −14.6 eV, and can pull its centre too, which comes out at −4.06 eV, so neither is given as a value.", "Part of Al 3p lies far down, among the s bands, which pull its lower mark down to −14.4 eV, and can pull its centre too, which comes out at −6.98 eV, so neither is given as a value."]}, "run_times": {"this_property": ["Our DFT code, r²SCAN+rVV10 single point with density of states (12 atoms, 5×5×5 k-mesh, 10×10×10 k-mesh for the density of states): 62 s on 16 vCPUs (Intel Xeon)."]}}